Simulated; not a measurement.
{"formula": "Rb2PdI2Br4", "space_group": "I4/mmm", "property": "Seebeck coefficient against doping and temperature", "of": {"carriers": "electrons"}, "method": {"name": "Boltzmann equation at a constant relaxation time, on HSE06's bands with spin–orbit coupling, as our own script fitted them to its levels and r²SCAN's", "program": "The DFT code and BoltzTraP2 26.3.1", "known_error": "In our tests on 16 doped crystals with gaps under 1 eV in r²SCAN, it missed 66 measured coefficients by 20 μV/K in the median, and nine in ten by under 70."}, "notes": ["BoltzTraP2 interpolated the bands from 234 k-points that symmetry leaves distinct, and misses further points near the edges by about 1 meV.", "Each mass is that of one parabolic band with as many electrons and the same conductivity or Seebeck coefficient. Those are of the electrons alone, and count the undoped crystal's own among them.", "While one sign of carrier conducts, the coefficient depends on how the relaxation time changes with energy, and not on its length. The second set of values has scattering in proportion to the density of states, which in doped crystals missed measurements by more, nearly always falling short, and sometimes had the wrong sign.", "Doping only moves the Fermi level in the static crystal's bands, which is crude at 10²¹ per cm³. Phonon drag and polarons are left out, and whether the crystal can be so doped or so heated isn't calculated.", "The remaining notes are on the crystal's structure and ground state.", "With spin–orbit coupling a gap in r²SCAN+rVV10 is usually too narrow, so it needn't be nearer the real one than the gap without."], "caution": "Some of these results are doubtful; see the notes after them.", "values": {"net_doping_per_cm3": [1e+18, 1e+19, 1e+20, 1e+21], "seebeck_coefficient_microvolt_per_K": {"300 K": [-415, -225, -85, -25], "600 K": [-524, -329, -161, -46], "900 K": [-535, -395, -213, -62]}, "seebeck_coefficient_with_scattering_by_density_of_states_microvolt_per_K": {"300 K": [-354, -169, -37, -27], "600 K": [-447, -253, -87, -54], "900 K": [-484, -314, -139, -70]}, "seebeck_coefficient_by_axis_microvolt_per_K": {"a": {"300 K": [-399, -209, -65, 15], "600 K": [-489, -294, -119, 18], "900 K": [-295, -339, -156, 13]}, "c": {"300 K": [-416, -227, -87, -26], "600 K": [-527, -332, -164, -47], "900 K": [-554, -399, -216, -63]}}, "conductivity_over_relaxation_time_1e18_per_ohm_m_s": {"300 K": [0.14, 1.3, 13, 99], "600 K": [0.13, 1.3, 12, 98], "900 K": [0.15, 1.2, 12, 95]}, "conductivity_over_relaxation_time_by_axis_1e18_per_ohm_m_s": {"a": {"300 K": [0.019, 0.19, 1.4, 3.3], "600 K": [0.015, 0.15, 1.2, 3.1], "900 K": [0.017, 0.12, 0.96, 2.9]}, "c": {"300 K": [0.37, 3.7, 36, 290], "600 K": [0.36, 3.5, 34, 290], "900 K": [0.42, 3.4, 33, 280]}}, "undoped_seebeck_coefficient_microvolt_per_K": {"600 K": -607, "900 K": -449}, "undoped_seebeck_coefficient_with_scattering_by_density_of_states_microvolt_per_K": {"600 K": -730, "900 K": -518}, "undoped_seebeck_coefficient_by_axis_microvolt_per_K": {"a": {"600 K": 110, "900 K": 118}, "c": {"600 K": -726, "900 K": -525}}, "undoped_conductivity_over_relaxation_time_1e18_per_ohm_m_s": {"600 K": 0.0022, "900 K": 0.072}, "undoped_conductivity_over_relaxation_time_by_axis_1e18_per_ohm_m_s": {"a": {"600 K": 0.00047, "900 K": 0.013}, "c": {"600 K": 0.0057, "900 K": 0.19}}, "undoped_carriers_of_each_sign_per_cm3": {"600 K": 1.5e+16, "900 K": 5.1e+17}, "fermi_level_above_the_conduction_band_bottom_eV": {"300 K": [-0.06, 0.01, 0.13, 0.43], "600 K": [-0.17, -0.05, 0.11, 0.43], "900 K": [-0.31, -0.14, 0.07, 0.43]}, "conductivity_mass_in_electron_masses": {"300 K": [0.21, 0.21, 0.22, 0.28], "600 K": [0.22, 0.22, 0.23, 0.29], "900 K": [0.23, 0.23, 0.24, 0.3]}, "seebeck_mass_in_electron_masses": {"300 K": [0.54, 0.55, 0.65, 0.82], "600 K": [0.63, 0.64, 0.73, 0.77], "900 K": [0.72, 0.72, 0.77, 0.7]}, "highest_power_factor_over_relaxation_time_1e10_W_per_m_K2_s": {"300 K": 12, "600 K": 38, "900 K": 64}, "doping_at_that_power_factor_per_cm3": {"300 K": 4e+20, "600 K": 3e+20, "900 K": 3e+20}, "seebeck_coefficient_at_that_power_factor_microvolt_per_K": {"300 K": -52, "600 K": -101, "900 K": -136}, "with_a_coefficient_of_at_least_100_microvolt_per_K": {"highest_power_factor_over_relaxation_time_1e10_W_per_m_K2_s": {"300 K": 9.2}, "doping_at_that_power_factor_per_cm3": {"300 K": 7e+19}, "seebeck_coefficient_at_that_power_factor_microvolt_per_K": {"300 K": -101}}, "gap_of_these_bands_eV": 0.85}, "structure": {"cell": {"a": 8.266, "c": 8.796}, "sites": [["Rb", "4d", 0, 0.5, 0.25], ["Pd", "2a", 0, 0, 0], ["I", "4e", 0, 0, 0.3364], ["Br", "8h", 0.2101, 0.2101, 0]], "relaxed_in": "r²SCAN+rVV10", "starting_structure": "a measured one from the Crystallography Open Database"}, "ground_state": {"method": "r²SCAN+rVV10", "program": "dft", "energy_above_hull_meV_per_atom": 7, "magnetic_order": "none"}, "notes_on_the_results": {"notes": ["The bands are r²SCAN's, corrected by a fit to HSE06's own levels at 37 k-points. Near the edges the fit misses a point that is left out of it by about 7 meV, on average.", "The bands have a gap of 0.85 eV, against a gap of 0.30 eV in r²SCAN with spin–orbit coupling. HSE06 was made self-consistent on a thin k-mesh, which can widen a narrow gap by about 0.05 eV.", "Within 0.3 eV of their bottom, the conduction bands have minima at the zone-boundary point k = (0, 0, 1) (one valley). Here k is in the reciprocal axes of the conventional cell. Valleys with a barrier of under 15 meV between them count as one.", "The undoped crystal's own electrons and holes change the coefficient by 10 μV/K or more up to 10¹⁸ per cm³ at 900 K, and the second set's often at heavier doping and lower temperature too. Those values hang on the gap, and on giving electrons and holes the same relaxation time.", "The undoped values hang on the gap, and the coefficient above all on the assumption that electrons and holes have the same relaxation time. At 600 K they hold only for a perfect crystal, since a real one's defects can outnumber so few carriers. At 300 K the gap is too wide for the sums to give them.", "The values without an axis are for grains of all orientations side by side. It can conduct under 5% as well in the plane of a and b as it does at best, so the coefficient there is of little use, and a few carriers of the other sign can set it.", "The highest power factor is sought among the dopings of 10¹⁷ to 10²¹ per cm³ that give the coefficient the carriers' own sign, and leave the Fermi level within 0.5 eV of the gap. At 300 K its coefficient is under 100 μV/K in size, so the carriers' own conduction of heat would leave a poor thermoelectric.", "The remaining notes are on the crystal's structure and ground state.", "Its volume ends 6% smaller than in the measured structure from which it began, which is beyond the usual error.", "In r²SCAN+rVV10, a gap as narrow as this crystal's is often half the real one, or less."]}, "run_times": {"this_property": ["r²SCAN single point, 2 runs (9 atoms): 8 s (32 k-points) and 11 s (5×5×5 k-mesh) on 4 vCPUs (AMD EPYC).", "r²SCAN single point with band energies, 2 runs (9 atoms, 72 k-points): 10 s (bands at 10 k-points) and 24 s (bands at 57 k-points) on 4 vCPUs (AMD EPYC).", "r²SCAN+SOC single point with band energies, 7 runs (9 atoms, 4×4×4 k-mesh): from 8 s (bands at 5 k-points) to 28 s (bands at 87 k-points) on 16 vCPUs (AMD EPYC), summing to 1.9 min.", "Gaussian-process model of a hybrid's correction to the bands, 3 runs: 1 to 2 s each on 4 vCPUs (AMD EPYC), summing to 4 s.", "HSE06+SOC single point with band energies, 2 runs (9 atoms, 16 k-points, light settings): 82 s (bands at 14 k-points) and 2.1 min (bands at 18 k-points) on 16 vCPUs (AMD EPYC).", "BoltzTraP2, band interpolation and Boltzmann transport (9 atoms, 7 bands, 234 irreducible k-points): 7 s on 4 vCPUs (AMD EPYC).", "BoltzTraP2, band interpolation and search for valleys (9 atoms, 7 bands, 234 irreducible k-points): 5 s on 4 vCPUs (AMD EPYC).", "Together these used 91 vCPU-minutes."]}}